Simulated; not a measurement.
{"conductor": "Mo (bcc)", "boundary": "Σ9 (221)[1-10] symmetric tilt boundary", "disorientation_deg": 38.9, "guest": "Si", "series": ["The resistance that guests add to the Σ9 (221)[1-10] symmetric tilt boundary of Mo (bcc)", "The resistance that Si adds to conductors' grain boundaries"], "method": "Landauer transmission at zero bias between two semi-infinite perfect crystals, from plane-wave PAW DFT in our DFT code, in r²SCAN, PBEsol and LAK (the meta-GGA of Lebeda, Aschebrock and Kümmel), all on one structure. The junction's potential comes from a slab of 95 atoms, with about 15 Å or more of each crystal, k-points that span 38 Å or more, a Gaussian smearing of 0.1 eV and no search for lower electronic states. Each crystal's potential comes from a bulk run of its own. The plane waves fade out smoothly around 450 eV in r²SCAN, 300 eV in PBEsol and 570 eV in LAK. The conductance per area, G, is averaged over the electrons' energies at 300 K, with the atoms at rest, and is summed over 837 inequivalent k-points in r²SCAN, which the program refined. With G₁ and G₂ the perfect crystals' ballistic conductances, the specific resistance is 1/G − (1/G₁ + 1/G₂)/2, a formula that takes the arriving electrons' directions to be randomised. 1 fΩ m² is 10⁻¹⁵ Ω m². Those sizes and methods are of the cell with 3.36 guests per nm². The clean boundary has the same cutoffs, in its own repeat.", "structure_found_by": "The clean boundary is flat, ordered and at 0 K. 2,427 trials on interatomic potentials, ranked by the learned potential PET-MAD, proposed its forms. r²SCAN relaxed the best in a periodic bicrystal, whose boundaries are about 13 Å apart, and this is the lowest that ended soundly, or the simplest that ties with it. It was then set between two perfect crystals at r²SCAN's lattice, which were held at the offset of that bicrystal's grains, and r²SCAN relaxed the 20 Å between them again, in a slab with about 7 Å or more of each. At 1.12 guests per nm², a learned potential proposed the guest's sites, r²SCAN relaxed 7 of them, and the lowest sound one was taken. Each denser cell starts from that site in a smaller repeat, with no new search, so it needn't be the lowest form at its coverage, and whether it would form wasn't calculated. Every cell was relaxed as a bicrystal with guests at one of its two boundaries, whose grains could part and slide, and then between perfect crystals as the clean one was. The guests are an ordered array, and not a random one. The dilute guest had no moment over 0.1 μB, so no cell has spin.", "tests": "On 15 ordered grain boundaries in 11 conductors, 25 Å of each crystal in the slab changed the resistance by at most 0.5%. Relaxing a region about 10 Å thicker around each of those boundaries changed its resistance by at most 2%. As a second code, SIESTA with TBtrans repeated 200 of our smaller ordered boundaries in PBEsol, on the same structures and by the same formula. Of those, 95 had a guest, and 183 were drawn at random. It gave no result on 2 more. Our DFT code's whole resistance differed from SIESTA's by a median 1.3%, and by at most 20%. In seven null tests, in which the guest was the host's own atom in a shaken supercell, the resistance came within 1.5% of the clean boundary's, and our margin for a real change is twice that. Without the refined run, what the guests add in the main method moved by a median 0.2% of the clean boundary's resistance, and by at most 3%, in 51 cells of 19 cases. A null test at copper's coherent twin was then 3.6% off, so without that run the margin is 7% at a boundary that reflects under a tenth.", "lab_check": "We found no usable measurement of what a known amount of an impurity adds to a boundary's resistance. On elemental metals' clean boundaries this method missed its lab check, as in earlier studies, since real polycrystals resisted up to several times as much.", "the_dilute_site": {"about": "In r²SCAN, PBEsol and RPBE, on r²SCAN's structures, scaled to each method's lattice, at a fixed length and at 0 K. A negative energy favours the boundary over the guest's lowest site in the bulk. In 20 tests, twice the area moved such an energy by about 0.04 eV on average (3 to 6% of the mean size), and by 0.2 eV at most. The lab check above isn't of these energies.", "sort": "in place of Mo", "distance_from_the_boundary's_plane_A": 0.52, "segregation_energy_eV": {"r²SCAN": -1.44, "PBEsol": -1.24, "RPBE": -1.29}}, "by_coverage": [{"guests_per_nm2": 1.12, "guests'_spacing_along_their_rows_and_between_those_A": [9.5, 9.4], "doubts": ["Some of these results are doubtful; see the notes after them."], "results": {"r²SCAN": {"specific_resistance_fOhm_m2": 0.842, "conductance_per_fOhm_m2": 0.596, "perfect_crystal's_ballistic_conductance_per_fOhm_m2": 1.2, "percent_of_channels_reflected": 50.2, "program's_estimate_of_the_k_sum's_error_in_the_conductance_percent": 0.8}, "PBEsol": {"specific_resistance_fOhm_m2": 0.808, "conductance_per_fOhm_m2": 0.619, "perfect_crystal's_ballistic_conductance_per_fOhm_m2": 1.24, "percent_of_channels_reflected": 50.0, "program's_estimate_of_the_k_sum's_error_in_the_conductance_percent": 0.8}, "LAK": {"specific_resistance_fOhm_m2": 0.89, "conductance_per_fOhm_m2": 0.5687, "perfect_crystal's_ballistic_conductance_per_fOhm_m2": 1.15, "percent_of_channels_reflected": 50.6, "program's_estimate_of_the_k_sum's_error_in_the_conductance_percent": 0.9}}, "clean_boundary's_specific_resistance_fOhm_m2": {"r²SCAN": 0.894, "PBEsol": 0.846, "LAK": 0.944}, "added_resistance_fOhm_m2": {"r²SCAN": -0.051, "PBEsol": -0.038, "LAK": -0.055}, "added_as_percent_of_the_clean": {"r²SCAN": -6, "PBEsol": -5, "LAK": -6}, "agreement": "All 3 methods with a value have it lower the resistance, by 5% to 6%.", "in_r²SCAN": {"guest's_neighbours_within_1.25_times_its_shortest_bonds_A": {"Mo": [2.4, 2.44, 2.53, 2.62, 2.71, 2.71, 2.83, 2.83, 2.85, 2.85]}, "widening_over_the_clean_boundary_A": -0.05, "grains'_slide_from_the_start_A": 0.06, "largest_change_in_a_distance_under_3.5_A_from_the_start_A": 0.07, "guest's_Bader_charge_e": -0.59}, "notes_on_the_results": {"doubts": ["In r²SCAN and PBEsol and LAK this cell or the clean one lacks the second, refined self-consistent run, so their difference is less sure.", "In the transmission's longer slab r²SCAN leaves a force of 0.10 eV/Å on a relaxed atom."]}}, {"guests_per_nm2": 3.36, "guests'_spacing_along_their_rows_and_between_those_A": [4.5, 6.7], "doubts": ["Some of these results are doubtful; see the notes after them."], "results": {"r²SCAN": {"specific_resistance_fOhm_m2": 1.13, "conductance_per_fOhm_m2": 0.5094, "perfect_crystal's_ballistic_conductance_per_fOhm_m2": 1.2, "percent_of_channels_reflected": 57.5, "program's_estimate_of_the_k_sum's_error_in_the_conductance_percent": 0.8}, "PBEsol": {"specific_resistance_fOhm_m2": 1.03, "conductance_per_fOhm_m2": 0.5438, "perfect_crystal's_ballistic_conductance_per_fOhm_m2": 1.24, "percent_of_channels_reflected": 56.1, "program's_estimate_of_the_k_sum's_error_in_the_conductance_percent": 0.8}, "LAK": {"specific_resistance_fOhm_m2": 1.26, "conductance_per_fOhm_m2": 0.4702, "perfect_crystal's_ballistic_conductance_per_fOhm_m2": 1.15, "percent_of_channels_reflected": 59.1, "program's_estimate_of_the_k_sum's_error_in_the_conductance_percent": 0.8}}, "clean_boundary's_specific_resistance_fOhm_m2": {"r²SCAN": 0.894, "PBEsol": 0.846, "LAK": 0.944}, "added_resistance_fOhm_m2": {"r²SCAN": 0.234, "PBEsol": 0.186, "LAK": 0.313}, "added_as_percent_of_the_clean": {"r²SCAN": 26, "PBEsol": 22, "LAK": 33}, "agreement": "All 3 methods with a value have it raise the resistance, by 22% to 33%.", "in_r²SCAN": {"guest's_neighbours_within_1.25_times_its_shortest_bonds_A": {"Mo": [2.4, 2.41, 2.55, 2.57, 2.71, 2.71, 2.81, 2.82, 2.83, 2.84, 2.98]}, "widening_over_the_clean_boundary_A": -0.14, "grains'_slide_from_the_start_A": 0.21, "largest_change_in_a_distance_under_3.5_A_from_the_start_A": 0.25, "guest's_Bader_charge_e": -0.56}, "notes_on_the_results": {"doubts": ["In r²SCAN and PBEsol and LAK this cell or the clean one lacks the second, refined self-consistent run, so their difference is less sure.", "In the transmission's longer slab r²SCAN leaves a force of 0.12 eV/Å on a relaxed atom."]}}], "the_boundary": {"about": "In r²SCAN, for the clean boundary in the periodic bicrystal. A bond joins atoms within 3.8 Å. An atom is disturbed if its neighbours lie, as a root mean square, over a tenth of the shortest bond from their places in either grain.", "lattice_constants_A": [3.151, 3.151, 3.151], "energy_J_m2": 2.258, "excess_volume_A3_per_A2": 0.25, "repeat's_area_A2": 29.8, "the_boundary's_plane_is": "no mirror or glide plane", "disturbed_atoms_per_nm2": 33.6, "net_bonds_missing_per_nm2": 13.4, "shortest_distances_A": {"bicrystal": {"Mo–Mo": 2.41}, "bulk": {"Mo–Mo": 2.73}}}, "structure_at_3.36_guests_per_nm2": {"guest's_place_among_the_atoms_between_counted_from_0": 18, "repeat_in_the_plane_A": [[4.4559, 0.0, 0.0], [2.2279, 6.6838, 0.0]], "lower_crystal": {"fills_the_heights_below_A": 3.03, "vectors_A": [[-4.4559, 0.0, 0.0], [-2.2279, -6.6838, 0.0], [-2.2279, -1.4853, 0.5251]], "atoms_A": [["Mo", 2.22, 1.371, 6.444]]}, "atoms_between_A": [["Mo", 4.448, 3.597, 3.297], ["Mo", 2.221, 2.115, 3.816], ["Mo", 4.448, 0.633, 4.341], ["Mo", 4.449, 5.835, 4.86], ["Mo", 2.221, 4.35, 5.394], ["Mo", 4.449, 2.861, 5.914], ["Mo", 2.221, 1.374, 6.438], ["Mo", 2.221, 6.57, 6.966], ["Mo", 4.449, 5.09, 7.495], ["Mo", 2.221, 3.591, 8.016], ["Mo", 4.449, 2.124, 8.537], ["Mo", 2.221, 0.618, 9.075], ["Mo", 2.221, 5.829, 9.574], ["Mo", 4.448, 4.339, 10.142], ["Mo", 2.221, 2.849, 10.657], ["Mo", 4.45, 1.422, 11.062], ["Mo", 4.45, 6.518, 11.768], ["Mo", 2.22, 5.055, 12.035], ["Si", 4.458, 0.599, 13.313], ["Mo", 2.231, 2.14, 13.334], ["Mo", 4.46, 3.568, 13.598], ["Mo", 2.239, 5.064, 14.566], ["Mo", 4.464, 6.568, 14.91], ["Mo", 4.464, 1.448, 15.564], ["Mo", 2.236, 2.882, 15.989], ["Mo", 4.466, 4.362, 16.516], ["Mo", 2.237, 5.847, 17.081], ["Mo", 2.237, 0.647, 17.573], ["Mo", 4.465, 2.149, 18.112], ["Mo", 2.237, 3.624, 18.635], ["Mo", 4.465, 5.114, 19.155], ["Mo", 2.237, 6.602, 19.683], ["Mo", 2.237, 1.405, 20.207], ["Mo", 4.465, 2.891, 20.741], ["Mo", 2.237, 4.375, 21.257], ["Mo", 4.465, 5.859, 21.784], ["Mo", 4.465, 0.653, 22.308]], "upper_crystal": {"fills_the_heights_above_A": 22.57, "vectors_A": [[4.4559, 0.0, 0.0], [2.2279, 6.6838, 0.0], [2.2279, 1.4853, 0.5251]], "atoms_A": [["Mo", 4.466, 5.112, 19.157]]}}, "run_times": ["r²SCAN relaxation between two leads, in our DFT code (63 atoms): 13 s on one H200.", "r²SCAN relaxation of a bicrystal and its third vector, in our DFT code, 2 runs (144 atoms): 137 to 366 s each on 32 vCPUs (AMD EPYC 9755).", "r²SCAN relaxation between two leads, in our DFT code (189 atoms): 1,096 s on 32 vCPUs (AMD EPYC 9755).", "r²SCAN transmission in our DFT code, 2 runs (95 to 285 atoms): 70 to 799 s each on one H100.", "PBEsol transmission in our DFT code, 2 runs (95 to 285 atoms): 64 to 580 s each on one H100.", "LAK transmission in our DFT code, 2 runs (95 to 285 atoms): 82 to 864 s each on one H100.", "r²SCAN relaxation of a bicrystal and its third vector, in our DFT code, 2 runs (48 atoms): 133 to 148 s each on 16 vCPUs (Intel Xeon, Intel Xeon 6975P-C).", "r²SCAN relaxation between two leads, in our DFT code (63 atoms): 12 s on one H100.", "r²SCAN transmission in our DFT code (95 atoms): 1,061 s on 32 vCPUs (AMD EPYC).", "PBEsol transmission in our DFT code (95 atoms): 724 s on 32 vCPUs (AMD EPYC).", "LAK transmission in our DFT code (95 atoms): 3,044 s on 32 vCPUs (AMD EPYC 9755)."]}